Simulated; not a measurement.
{"formula": "Ag3VO4", "space_group": "Pmn2_1", "property": "effective masses", "method": {"name": "r²SCAN without spin–orbit coupling or phonons, as the bare bands' conductivity masses, averaged over each edge's carriers at 300 K", "program": "The DFT code and BoltzTraP2 26.3.1"}, "notes": ["A carrier's mass is the harmonic mean over directions.", "The distance to the next band is the least at one k-point, among the states within 0.1 eV of the edge.", "Coordinates of k are in the reciprocal axes of the conventional cell.", "The remaining notes are on the crystal's structure and ground state.", "r²SCAN puts Cu's and Ag's filled d levels too high, so such a compound's gap is typically 0.8 to 1.5 eV too narrow, and can close."], "caution": "Some of these results are doubtful; see the notes after them.", "values": {"electron_mass_mₑ": 1.1, "electron_masses_by_direction_mₑ": {"along a": 0.95, "along c": 1.1, "along b": 1.2}, "electron_density_of_states_mass_mₑ": 1.1, "effective_density_of_conduction_states_at_300_K_per_cm3": 2.9e+19, "conduction_bottom_at": "Γ", "distance_to_the_next_conduction_band_eV": 1.46, "hole_mass_mₑ": 1.9, "hole_masses_by_direction_mₑ": {"along c": 1.1, "along a": 2.0, "along b": 5.9}, "hole_density_of_states_mass_mₑ": 3.4, "effective_density_of_valence_states_at_300_K_per_cm3": 1.6e+20, "valence_top_at": "near k = (0.42, 0.5, 0)", "distance_to_the_next_valence_band_eV": 0.0}, "structure": {"cell": {"a": 6.806, "b": 5.548, "c": 6.217}, "sites": [["Ag", "2a", 0, 0.3188, 0], ["Ag", "4b", 0.2084, 0.7983, -0.0068], ["V", "2a", 0, 0.6734, 0.4461], ["O", "2a", 0, 0.3769, 0.3603], ["O", "2a", 0, 0.678, 0.7192], ["O", "4b", 0.2101, 0.8174, 0.3522]], "relaxed_in": "r²SCAN", "starting_structure": "a calculated one from the Open Quantum Materials Database"}, "ground_state": {"method": "r²SCAN", "program": "dft", "energy_above_hull_meV_per_atom": 21, "magnetic_order": "none"}, "notes_on_the_results": {"notes": ["The gap of these bands, 1.08 eV, is well under HSE06's with spin–orbit coupling, 2.08, so their edges may be other states than the real ones, or have other shapes.", "The remaining notes are on the crystal's structure and ground state.", "The crystal's relaxation moved far from the starting structure.", "The crystal lies 21 meV per atom above another structure of this formula, a measured one (COD 4001677) in space group C2/c."], "on_the_method": {"known_error": "These bands' gap is far from HSE06's, which our tests don't cover, and a light band's mass can then be off by a factor of two or more."}}, "run_times": {"this_property": ["r²SCAN single point with band energies, 6 runs (16 atoms, 48 k-points): from 9 s (bands at 54 k-points) to 49 s (bands at 320 k-points) on 16 vCPUs (AMD EPYC), summing to 2.6 min.", "r²SCAN single point with band energies (16 atoms, 48 k-points, bands at 1 k-point): 9 s on 4 vCPUs (AMD EPYC).", "BoltzTraP2, band interpolation and Boltzmann transport (16 atoms, 5 bands, 555 irreducible k-points): 20 s on 4 vCPUs (AMD EPYC).", "Together these used 44 vCPU-minutes."]}}